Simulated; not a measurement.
{"formula": "NaHSeO4", "space_group": "P2_1/c", "property": "phonon spectrum", "method": {"name": "harmonic phonons by finite displacements in r²SCAN", "program": "The DFT code for the forces and phonopy 4.13 for the interpolation, with our own scripts for the force constants and sums", "known_error": "In our tests of r²SCAN on insulators without moments, the highest optical frequency at Γ, without any longitudinal shift, was typically 1.3% from the measured one (91 crystals) and the entropy at 298 K 1.2% (62), with nine in ten within about 6 and 4%, but one soft polar mode was 30% too low."}, "notes": ["The force constants are from frozen waves at 8 distinct wavevectors, on a superlattice that is at least 10 Å across.", "The LO–TO splitting is from Born charges and ε∞ found by perturbation theory with r²SCAN.", "The optical frequencies at Γ are without the shift of the longitudinal modes.", "The sums over the modes are given whether or not the crystal survives to each temperature, and leave out anharmonicity and thermal expansion.", "An instability between the calculated wavevectors could be missed, as could a weak one to a uniform strain.", "The Debye temperature is that of a Debye spectrum with the same mean frequency, and can lie far from the usual one, which rests on the sound waves.", "The dispersion's lines are in the reciprocal axes of the conventional cell, and run from Γ up to the wave that doubles the primitive cell. A point with * is interpolated, which is least sure for the lowest branches, and can make a real mode imaginary. At ζ = 0 the longitudinal modes have their shift for that direction.", "Wavevectors q are in the reciprocal axes of the conventional cell.", "The remaining notes are on the crystal's structure and ground state.", "The gap in r²SCAN is typically 20 to 30% too narrow, by our tests."], "structure": {"cell": {"a": 5.283, "b": 7.899, "c": 9.34, "beta": 111.83}, "sites": [["Na", "4e", -0.0028, 0.0019, 0.2954], ["H", "4e", 0.3731, 0.0366, 0.1317], ["Se", "4e", 0.4151, 0.7252, 0.5619], ["O", "4e", 0.2294, 0.6086, 0.0484], ["O", "4e", 0.2683, 0.2456, 0.8232], ["O", "4e", 0.2714, 0.5677, 0.6393], ["O", "4e", 0.3808, 0.6552, 0.3907]], "relaxed_in": "r²SCAN", "starting_structure": "a measured one from the Crystallography Open Database"}, "values": {"has_imaginary_modes": false, "highest_frequency_cm-1": 3169, "optical_frequencies_at_gamma_cm-1": [62, 66, 76, 82, 88, 92, 96, 102, 104, 105, 109, 110, 127, 130, 133, 138, 143, 158, 162, 165, 173, 176, 179, 184, 186, 193, 194, 200, 203, 205, 215, 241, 247, 314, 316, 318, 318, 323, 332, 334, 344, 364, 375, 375, 380, 388, 389, 394, 408, 424, 430, 433, 439, 668, 673, 679, 683, 778, 782, 783, 784, 854, 864, 875, 881, 898, 904, 922, 930, 941, 948, 950, 962, 1273, 1274, 1287, 1295, 3081, 3087, 3119, 3146], "highest_longitudinal_frequency_at_gamma_cm-1": 3169, "frequencies_at_zone_boundary_cm-1": {"q = (0, 0, 1/2)": [39, 39, 51, 51, 68, 68, 73, 73, 89, 89, 102, 102, 110, 110, 120, 120, 129, 129, 145, 145, 163, 163, 168, 168, 179, 179, 183, 183, 196, 196, 200, 200, 214, 214, 247, 247, 319, 319, 321, 321, 325, 325, 341, 341, 370, 370, 381, 381, 387, 387, 402, 402, 434, 434, 438, 438, 672, 672, 681, 681, 781, 781, 785, 785, 860, 860, 882, 882, 913, 913, 929, 929, 950, 950, 960, 960, 1275, 1275, 1292, 1292, 3084, 3084, 3132, 3132], "q = (0, 1/2, 1/2)": [44, 44, 55, 55, 62, 62, 70, 70, 86, 86, 108, 108, 113, 113, 121, 121, 134, 134, 140, 140, 165, 165, 176, 176, 177, 177, 188, 188, 193, 193, 198, 198, 205, 205, 238, 238, 320, 320, 322, 322, 324, 324, 335, 335, 372, 372, 380, 380, 402, 402, 403, 403, 428, 428, 438, 438, 673, 673, 684, 684, 781, 781, 784, 784, 859, 859, 881, 881, 917, 917, 921, 921, 949, 949, 961, 961, 1274, 1274, 1292, 1292, 3085, 3085, 3146, 3146], "q = (1/2, 0, 0)": [48, 60, 64, 65, 73, 76, 77, 79, 90, 93, 94, 100, 102, 108, 123, 126, 127, 131, 145, 147, 154, 154, 162, 165, 174, 180, 180, 182, 196, 197, 203, 204, 212, 220, 225, 238, 313, 314, 317, 319, 321, 329, 333, 345, 366, 379, 382, 383, 393, 397, 399, 400, 428, 428, 439, 440, 666, 681, 681, 685, 779, 783, 783, 787, 854, 862, 875, 887, 906, 909, 915, 918, 947, 948, 958, 976, 1280, 1281, 1289, 1300, 3081, 3086, 3127, 3143], "q = (0, 1/2, 0)": [49, 49, 55, 55, 59, 59, 74, 74, 88, 88, 99, 99, 113, 113, 123, 123, 132, 132, 148, 148, 156, 156, 167, 167, 180, 180, 188, 188, 194, 194, 202, 202, 215, 215, 240, 240, 316, 316, 322, 322, 327, 327, 337, 337, 368, 368, 382, 382, 400, 400, 407, 407, 425, 425, 438, 438, 671, 671, 692, 692, 781, 781, 783, 783, 856, 856, 881, 881, 903, 903, 931, 931, 947, 947, 963, 963, 1273, 1273, 1292, 1292, 3084, 3084, 3160, 3160], "q = (1/2, 0, 1/2)": [57, 57, 64, 64, 70, 70, 84, 84, 91, 91, 101, 101, 106, 106, 112, 112, 130, 130, 145, 145, 161, 161, 172, 172, 178, 178, 184, 184, 193, 193, 198, 198, 207, 207, 231, 231, 314, 314, 318, 318, 327, 327, 337, 337, 377, 377, 385, 385, 391, 391, 404, 404, 427, 427, 438, 438, 671, 671, 686, 686, 781, 781, 784, 784, 859, 859, 886, 886, 908, 908, 914, 914, 947, 947, 967, 967, 1281, 1281, 1296, 1296, 3083, 3083, 3136, 3136], "q = (1/2, 1/2, 1/2)": [60, 60, 66, 66, 69, 69, 77, 77, 82, 82, 105, 105, 114, 114, 118, 118, 130, 130, 144, 144, 156, 156, 164, 164, 169, 169, 187, 187, 193, 193, 199, 199, 208, 208, 236, 236, 315, 315, 322, 322, 325, 325, 333, 333, 377, 377, 382, 382, 394, 394, 408, 408, 428, 428, 436, 436, 670, 670, 688, 688, 781, 781, 784, 784, 859, 859, 884, 884, 909, 909, 913, 913, 947, 947, 967, 967, 1279, 1279, 1295, 1295, 3084, 3084, 3138, 3138], "q = (1/2, 1/2, 0)": [60, 60, 68, 68, 71, 71, 73, 73, 83, 83, 104, 104, 114, 114, 117, 117, 130, 130, 147, 147, 150, 150, 160, 160, 175, 175, 191, 191, 194, 194, 200, 200, 202, 202, 238, 238, 314, 314, 318, 318, 328, 328, 334, 334, 373, 373, 382, 382, 395, 395, 406, 406, 428, 428, 438, 438, 670, 670, 688, 688, 781, 781, 786, 786, 857, 857, 883, 883, 907, 907, 916, 916, 946, 946, 969, 969, 1278, 1278, 1295, 1295, 3083, 3083, 3138, 3138]}, "dispersion_cm-1": {"(ζ, 0, 0)": {"ζ = 0": [0, 0, 0, 62, 66, 76, 82, 88, 92, 96, 102, 104, 109, 109, 110, 127, 130, 133, 138, 143, 158, 163, 165, 173, 176, 179, 186, 186, 193, 200, 203, 205, 215, 234, 241, 249, 314, 316, 318, 318, 323, 332, 334, 344, 364, 375, 380, 382, 389, 389, 394, 408, 430, 432, 433, 439, 668, 673, 683, 683, 778, 783, 784, 787, 854, 864, 875, 881, 903, 904, 922, 930, 948, 950, 962, 974, 1273, 1283, 1287, 1295, 3081, 3087, 3119, 3157], "ζ = 1/4*": [36, 41, 63, 68, 71, 75, 80, 80, 86, 90, 96, 97, 109, 114, 115, 120, 127, 132, 139, 144, 158, 162, 164, 168, 175, 177, 185, 189, 194, 199, 202, 205, 210, 223, 239, 239, 313, 314, 318, 319, 322, 329, 335, 344, 366, 378, 381, 382, 391, 392, 397, 407, 428, 429, 438, 440, 667, 675, 683, 684, 778, 783, 783, 787, 854, 863, 875, 884, 903, 909, 917, 930, 943, 948, 959, 975, 1277, 1282, 1288, 1298, 3081, 3086, 3123, 3149], "ζ = 1/2": [48, 60, 64, 65, 73, 76, 77, 79, 90, 93, 94, 100, 102, 108, 123, 126, 127, 131, 145, 147, 154, 154, 162, 165, 174, 180, 180, 182, 196, 197, 203, 204, 212, 220, 225, 238, 313, 314, 317, 319, 321, 329, 333, 345, 366, 379, 382, 383, 393, 397, 399, 400, 428, 428, 439, 440, 666, 681, 681, 685, 779, 783, 783, 787, 854, 862, 875, 887, 906, 909, 915, 918, 947, 948, 958, 976, 1280, 1281, 1289, 1300, 3081, 3086, 3127, 3143]}, "(0, ζ, 0)": {"ζ = 0": [0, 0, 0, 62, 66, 76, 82, 88, 92, 97, 102, 105, 105, 109, 110, 130, 132, 133, 138, 143, 158, 163, 165, 174, 176, 179, 183, 193, 194, 200, 203, 204, 205, 215, 245, 247, 314, 316, 318, 318, 323, 332, 334, 351, 364, 375, 375, 387, 388, 394, 408, 409, 424, 433, 436, 439, 668, 679, 683, 694, 779, 782, 783, 784, 854, 864, 875, 882, 898, 904, 922, 941, 947, 950, 962, 965, 1273, 1274, 1287, 1295, 3081, 3087, 3146, 3169], "ζ = 1/4*": [26, 29, 36, 63, 63, 73, 76, 82, 90, 92, 98, 102, 110, 113, 117, 124, 131, 138, 139, 146, 155, 162, 167, 171, 174, 184, 184, 190, 191, 200, 201, 204, 210, 215, 243, 244, 315, 317, 319, 320, 324, 331, 335, 345, 367, 371, 378, 385, 393, 397, 408, 408, 423, 430, 437, 439, 669, 674, 688, 694, 779, 782, 783, 784, 854, 861, 878, 882, 900, 904, 924, 941, 943, 950, 962, 964, 1273, 1274, 1288, 1294, 3082, 3086, 3150, 3167], "ζ = 1/2": [49, 49, 55, 55, 59, 59, 74, 74, 88, 88, 99, 99, 113, 113, 123, 123, 132, 132, 148, 148, 156, 156, 167, 167, 180, 180, 188, 188, 194, 194, 202, 202, 215, 215, 240, 240, 316, 316, 322, 322, 327, 327, 337, 337, 368, 368, 382, 382, 400, 400, 407, 407, 425, 425, 438, 438, 671, 671, 692, 692, 781, 781, 783, 783, 856, 856, 881, 881, 903, 903, 931, 931, 947, 947, 963, 963, 1273, 1273, 1292, 1292, 3084, 3084, 3160, 3160]}, "(0, 0, ζ)": {"ζ = 0": [0, 0, 0, 62, 66, 76, 82, 88, 92, 96, 102, 104, 105, 109, 110, 127, 130, 135, 138, 143, 158, 163, 165, 173, 177, 179, 184, 186, 193, 200, 203, 205, 209, 215, 241, 257, 316, 318, 318, 321, 323, 332, 338, 344, 364, 375, 379, 380, 389, 391, 394, 408, 430, 433, 439, 441, 668, 673, 681, 683, 778, 783, 784, 786, 854, 864, 881, 883, 904, 922, 927, 930, 948, 950, 961, 962, 1273, 1280, 1287, 1295, 3081, 3087, 3119, 3147], "ζ = 1/4*": [21, 25, 36, 57, 65, 75, 75, 88, 91, 91, 100, 103, 109, 110, 113, 125, 130, 134, 138, 146, 159, 164, 166, 171, 176, 181, 184, 187, 193, 199, 200, 204, 212, 215, 242, 254, 317, 319, 320, 320, 323, 329, 339, 343, 366, 373, 380, 381, 388, 389, 397, 406, 431, 434, 439, 440, 670, 673, 681, 682, 779, 782, 784, 786, 856, 863, 881, 882, 907, 919, 928, 930, 949, 950, 961, 961, 1274, 1278, 1289, 1294, 3082, 3086, 3123, 3143], "ζ = 1/2": [39, 39, 51, 51, 68, 68, 73, 73, 89, 89, 102, 102, 110, 110, 120, 120, 129, 129, 145, 145, 163, 163, 168, 168, 179, 179, 183, 183, 196, 196, 200, 200, 214, 214, 247, 247, 319, 319, 321, 321, 325, 325, 341, 341, 370, 370, 381, 381, 387, 387, 402, 402, 434, 434, 438, 438, 672, 672, 681, 681, 781, 781, 785, 785, 860, 860, 882, 882, 913, 913, 929, 929, 950, 950, 960, 960, 1275, 1275, 1292, 1292, 3084, 3084, 3132, 3132]}}, "density_of_states": {"bin_width_cm-1": 200, "percent_of_modes": [36, 23, 7, 10, 14, 0, 5, 0, 0, 0, 0, 0, 0, 0, 0, 5]}, "mean_frequency_cm-1": 557, "mean_frequency_by_element_cm-1": {"Na": 175, "H": 1632, "Se": 324, "O": 442}, "debye_temperature_of_the_mean_frequency_K": 1069, "widest_gap_cm-1": 1779, "branch_groups": [{"branches": 36, "range_cm-1": [0, 257], "kinetic_energy_percent": {"O": 47, "Na": 33, "Se": 19}}, {"branches": 8, "range_cm-1": [313, 351], "kinetic_energy_percent": {"O": 90}}, {"branches": 8, "range_cm-1": [364, 409], "kinetic_energy_percent": {"O": 79, "Se": 18}}, {"branches": 4, "range_cm-1": [423, 442], "kinetic_energy_percent": {"O": 84, "Se": 13}}, {"branches": 4, "range_cm-1": [666, 694], "kinetic_energy_percent": {"O": 79, "Se": 17}}, {"branches": 4, "range_cm-1": [778, 788], "kinetic_energy_percent": {"H": 90}}, {"branches": 2, "range_cm-1": [854, 864], "kinetic_energy_percent": {"O": 91}}, {"branches": 2, "range_cm-1": [875, 891], "kinetic_energy_percent": {"O": 92}}, {"branches": 8, "range_cm-1": [898, 977], "kinetic_energy_percent": {"O": 78, "Se": 20}}, {"branches": 4, "range_cm-1": [1273, 1301], "kinetic_energy_percent": {"H": 90}}, {"branches": 2, "range_cm-1": [3080, 3088], "kinetic_energy_percent": {"H": 94}}, {"branches": 2, "range_cm-1": [3119, 3169], "kinetic_energy_percent": {"H": 94}}], "zero_point_energy_meV_per_atom": 103.6, "vibrational_free_energy_meV_per_atom": {"50 K": 103, "100 K": 101, "200 K": 90, "298 K": 73, "600 K": -13, "1000 K": -177}, "vibrational_entropy_J_per_K_mol_atoms": {"50 K": 2.1, "100 K": 6.4, "200 K": 14.1, "298 K": 20.2, "600 K": 33.5, "1000 K": 44.7}, "isochoric_heat_capacity_J_per_K_mol_atoms": {"50 K": 4.0, "100 K": 8.5, "200 K": 13.7, "298 K": 16.7, "600 K": 21.0, "1000 K": 22.9}, "isochoric_specific_heat_at_298_K_J_per_g_K": 0.7, "mean_on_site_force_constant_N_per_m": {"Na": 45, "H": 222, "Se": 969, "O": 306}, "rms_displacement_along_one_axis_at_298_K_Å": {"Na": 0.135, "H": 0.177, "Se": 0.11, "O": 0.141}, "rms_displacement_along_one_axis_at_0_K_Å": {"Na": 0.069, "H": 0.132, "Se": 0.043, "O": 0.069}, "rms_displacement_by_axis_at_298_K_Å": {"Na": {"a": 0.134, "b": 0.138, "c": 0.136}, "H": {"a": 0.186, "b": 0.147, "c": 0.188}, "Se": {"a": 0.11, "b": 0.11, "c": 0.114}, "O": {"a": 0.142, "b": 0.137, "c": 0.144}}}, "ground_state": {"method": "r²SCAN", "program": "dft", "energy_above_hull_meV_per_atom": 0, "magnetic_order": "none"}, "notes_on_the_results": {"notes": ["The zone's boundary is listed only where a wave doubles the cell. The softest mode there has 46% of its kinetic energy on Se, 41% on O and 13% on Na. O moves furthest."]}, "run_times": {"this_property": ["r²SCAN single point (28 atoms, 32 k-points): 25 s on 4 vCPUs (AMD EPYC).", "r²SCAN single point, 190 runs: from 7 s (28 atoms, 32 k-points) to 28 s (56 atoms, 16 k-points) on 16 vCPUs (AMD EPYC), summing to 45 min.", "r²SCAN DFPT permittivity and Born charges with their ground state (28 atoms, 24 k-points, further k-points of its own for the field's response): 21 s on 16 vCPUs (AMD EPYC).", "phonopy, phonon spectrum and thermal properties from given force constants (28 atoms): 8 s on 4 vCPUs (AMD EPYC).", "phonopy, phonon density of states from given force constants (28 atoms): 3 s on 4 vCPUs (AMD EPYC).", "phonopy, phonon dispersion from given force constants (28 atoms): 2 s on 4 vCPUs (AMD EPYC).", "Together these used 12 vCPU-hours."]}}